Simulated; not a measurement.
{"formula": "Fr4PdSi2O7", "space_group": "P-1", "property": "refractive index and optical absorption", "method": {"name": "r²SCAN by independent particles, moved to HSE06's gap, without excitons, local fields, phonons or spin–orbit coupling", "program": "dft", "known_error": "In our tests on 54 crystals with direct gaps over 1.2 eV, it missed the refractive index measured below the gap by 3% on average, while Abbe numbers were about a quarter too high, and absorption near the edge was often only half the measured."}, "notes": ["If this gap lies between the filled and the empty d levels of Pd, excitations within that shell can absorb light far below it.", "The onsets share the error of HSE06's gap. We have no test on such crystals, and in our tests on nine compounds of Pd, Pt or Ir without moments, none an oxide, fluoride or chloride, HSE06 missed the measured gap by 0.3 eV on average, either way.", "Coordinates of k are in the reciprocal axes of the conventional cell.", "The remaining notes are on the crystal's structure and ground state.", "Nearly all the compounds of Fr from which the hull is built are copies of like elements' compounds, so a missing competing phase is likelier than usual.", "In our tests on compounds of Rh, Ir, Pd, Pt or Au with oxygen or a halogen, the gap in r²SCAN was typically 30 to 50% narrower than HSE06's, which may itself be too wide."], "values": {"refractive_index_at_long_wavelengths": 1.73, "electronic_permittivity": 2.99, "refractive_index_at_589_nm": 1.76, "refractive_index_at_589_nm_by_polarisation": {"at 30° from c": 1.71, "at 20° from a": 1.72, "at 54° from b": 1.83}, "birefringence_at_long_wavelengths": 0.105, "birefringence_at_589_nm": 0.121, "abbe_number": 39, "onset_of_direct_absorption_at_1_per_μm_eV": 4.27, "onset_above_band_gap_eV": 0.34, "onset_of_direct_absorption_at_10_per_μm_eV": 5.18, "direct_absorption_at_589_nm_per_μm": 0, "efficiency_of_an_ideal_solar_cell_0.5_μm_thick_by_direct_absorption_percent": 0.0}, "structure": {"cell": {"a": 6.625, "b": 7.71, "c": 7.723, "alpha": 115.12, "beta": 100.41, "gamma": 109.77}, "sites": [["Fr", "2i", 0.1637, 0.3956, 0.7781], ["Fr", "2i", 0.4424, 0.9618, 0.7278], ["Pd", "1a", 0, 0, 0], ["Si", "2i", 0.2942, 0.4182, 0.2835], ["O", "1h", 0.5, 0.5, 0.5], ["O", "2i", 0.0394, 0.2607, 0.2651], ["O", "2i", 0.3122, 0.6237, 0.271], ["O", "2i", 0.3236, 0.2403, 0.0864]], "relaxed_in": "r²SCAN", "starting_structure": "a guess, made by putting other elements into another crystal's structure, with its cell estimated from like compounds, by learned potentials and a fit to DFT's volumes"}, "ground_state": {"method": "r²SCAN", "program": "dft", "energy_above_hull_meV_per_atom": 0, "magnetic_order": "none"}, "notes_on_the_results": {"notes": ["Every transition is moved up by 1.59 eV, which makes the least direct gap 4.08 eV, as in HSE06. The band gap in HSE06 is 3.92 eV, and without phonons nothing is absorbed between the two.", "The transition across r²SCAN's least direct gap, at the zone-boundary point k = (0, 0.5, −0.5), is forbidden or nearly so: its Kane energy 2|p|²/m is under 0.01 eV. The first transition at that point whose mean Kane energy is 1 eV or more lies 1.55 eV higher.", "Some polarisation reaches 1 per μm at 4.22 eV, and each has done so by 4.98 eV. But they don't all reach it at once until 5.24 eV.", "Up to 11 eV, the mean ε₂, smoothed by 0.1 eV, has peaks of 1.2 at 5.3 eV, 2.9 at 5.8 eV and 2.2 at 7.3 eV."]}, "run_times": {"this_property": ["HSE06 single point with band energies (14 atoms, 36 k-points, bands at 7 k-points): 30 s on 32 vCPUs (Intel Xeon).", "r²SCAN single point with independent-particle optics, 2 runs (14 atoms, 64 k-points): 47 s (1 k-point for the optics, 29 empty bands) and 20 min (64 empty bands, k·p interpolation between the k-points) on 4 vCPUs (Intel Xeon).", "Together these used 1.7 vCPU-hours."]}}